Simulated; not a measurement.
{"material": "amorphous Hf₅₃Al₄₇ oxide", "nominal_atomic_percent": {"Al": 17.0, "Hf": 19.17, "O": 63.83}, "how_its_cells_were_made": "The learned potential PET-MAD-S 1.6 cooled 6 melts of about 100 atoms (starting temperature 4100 to 4400 K) at 90 to 98 K/ps, with its pressure corrected to DFT's, to 45% of their starting temperature, and then to 300 K in a few ps. VASP, in r²SCAN+rVV10 without spin, then relaxed each glass's atoms and volume at 0 K. Springs kept the hot anions from pairing. So fast a quench leaves more disorder than a real glass has, and the composition may really crystallise or unmix.", "cell": "Number 6 of 6. One cell's values scatter about the glass's.", "atoms_in_the_cell": {"Al": 18, "Hf": 19, "O": 65}, "structure": {"method": "A learned potential's quench, last relaxed in r²SCAN+rVV10 by our DFT code.", "cubic_cell_side_angstrom": 10.466, "positions_angstrom": {"Al": [[8.43, 8.88, 3.9], [10.47, 4.77, 7.36], [0.44, 7.11, 9.05], [0.33, 9.9, 7.07], [4.58, 10.0, 7.22], [3.51, 6.75, 9.86], [0.73, 0.09, 4.45], [5.5, 8.99, 4.58], [3.56, 6.44, 4.59], [0.54, 7.53, 5.74], [7.9, 0.75, 5.01], [8.55, 3.58, 9.51], [1.31, 6.15, 3.2], [8.55, 6.24, 10.34], [1.11, 1.39, 1.64], [9.6, 4.0, 1.97], [5.0, 1.95, 8.2], [4.15, 3.82, 6.45]], "Hf": [[1.41, 4.16, 10.42], [5.91, 8.62, 9.83], [7.85, 0.77, 8.39], [6.14, 6.78, 2.17], [3.64, 4.77, 2.02], [2.66, 9.72, 9.6], [7.33, 3.58, 6.62], [6.81, 3.36, 2.76], [8.71, 5.9, 4.34], [4.65, 1.61, 4.47], [1.32, 3.31, 4.53], [5.44, 4.4, 9.61], [3.31, 9.0, 2.19], [8.24, 0.72, 1.17], [1.86, 2.0, 7.57], [5.52, 6.61, 6.98], [0.04, 8.73, 1.68], [4.32, 1.55, 1.18], [8.52, 7.73, 7.15]], "O": [[4.7, 7.71, 5.45], [8.72, 1.85, 9.91], [6.79, 2.68, 8.5], [7.4, 10.05, 10.06], [8.08, 1.67, 6.46], [8.04, 5.11, 2.36], [2.94, 3.08, 1.26], [6.41, 1.66, 1.47], [6.68, 1.65, 4.1], [0.49, 3.0, 1.38], [1.18, 1.6, 3.49], [0.74, 1.07, 6.11], [4.83, 2.44, 9.92], [1.63, 5.52, 1.52], [7.59, 4.12, 4.67], [8.99, 3.9, 7.81], [5.95, 0.37, 7.93], [5.61, 4.75, 1.23], [3.41, 5.04, 10.26], [2.52, 4.67, 3.74], [7.12, 9.58, 4.95], [10.27, 0.3, 1.17], [2.91, 7.19, 3.0], [10.04, 7.45, 0.16], [9.37, 0.05, 4.31], [1.02, 3.66, 6.47], [7.37, 4.85, 9.87], [5.43, 2.54, 6.27], [7.14, 7.3, 0.41], [4.54, 10.01, 0.29], [8.99, 6.58, 8.65], [10.34, 4.57, 3.6], [8.49, 9.34, 2.17], [3.97, 0.41, 2.96], [7.48, 7.33, 3.56], [9.62, 4.65, 0.21], [10.28, 7.16, 3.01], [0.22, 8.01, 7.49], [2.18, 7.63, 9.17], [9.0, 9.84, 7.45], [0.89, 5.4, 8.75], [1.75, 6.57, 5.0], [9.28, 7.95, 5.19], [0.98, 2.72, 9.11], [3.99, 5.47, 6.03], [3.12, 2.65, 5.39], [8.6, 2.54, 2.25], [2.43, 0.75, 0.62], [5.8, 4.66, 7.47], [4.94, 5.76, 3.44], [9.94, 5.9, 6.11], [7.33, 6.32, 6.14], [1.9, 8.74, 0.77], [3.58, 3.27, 7.97], [4.45, 7.51, 0.74], [1.09, 9.22, 5.6], [4.24, 8.8, 8.43], [5.29, 8.57, 2.9], [4.74, 3.01, 2.99], [1.21, 0.02, 8.47], [5.04, 6.45, 8.99], [3.54, 0.78, 7.94], [1.42, 9.58, 3.05], [4.61, 10.26, 5.49], [6.69, 8.18, 7.91]]}}, "density": {"method": "The volume that VASP's r²SCAN+rVV10 gave after the learned potential's quench.", "known_error": "It was 4% from the measured density (root mean square) in 45 oxide glasses and dense films.", "g_per_cm3": 7.12}, "thermal_conductivity": {"method": "Calculated by the harmonic theory of Allen and Feldman, in r²SCAN+rVV10 without spin, by our plane-wave PAW DFT code. That relaxed the cell's atoms again at its volume, to 0.003 eV/Å, and found its force constants by perturbation theory, at 500 eV and Γ. They were interpolated to 4×4×4 wavevectors, with the long-ranged forces of the Born charges. A mode's diffusivity sums its couplings to the others by the heat flux, and we gave that sum's delta function a Gaussian's standard deviation of 1.3 meV, which is four spacings of the lower half of the modes. The modes have Bose–Einstein statistics, and the structure is frozen at every temperature. Anharmonicity, the long free paths of sound waves, any electrons' heat and a film's interfaces are left out.", "known_error": "It usually reads low, and it failed its check on films. For about 55 bulk oxide glasses at room temperature, it gave a median 0.8 of the measured value, and 0.65 to 1.1 for eight in ten. About a quarter of those were measured as diffusivities, which we multiplied by our own heat capacities. For 19 oxide and nitride films the median was 0.8 too, but that range was 0.5 to 1.6, and it predicted the changes between one laboratory's films no better than assuming none. In–Zn and In–Ga–Zn oxides read 0.45 to 0.75, and no oxide of Hf or Zr could be checked. Other temperatures are nearly unchecked, and the cold values can be much lower still, as Si₃N₄'s was at 100 K.", "at_300_k_w_per_m_k": 0.974, "along_x_y_and_z_at_300_k_w_per_m_k": [0.961, 0.991, 0.97], "by_temperature_w_per_m_k": {"100 K": 0.4, "150 K": 0.6, "200 K": 0.762, "250 K": 0.884, "300 K": 0.974, "400 K": 1.09, "500 K": 1.15, "600 K": 1.19}}, "dielectric_response": {"method": "Perturbation theory in r²SCAN+rVV10 by our DFT code, on a shifted 2×2×2 mesh, with the ions' part from the harmonic modes at Γ. One soft mode can dominate that part in a cell.", "known_error": "These weren't themselves checked against measurements. In 356 oxide cells both constants were a median 2% above those of a method in VASP, whose static constant erred by about 25% against measured oxides. That one was 1.6 to 1.8 times too high for five of nine films with much La or Zr, and only 0.4 to 0.6 of the four highest measured constants, those of Nb₂O₅, SrTa₂O₆, LaLuO₃ and a bismuth borate.", "electronic_dielectric_constant": 3.77, "static_dielectric_constant": 15.2, "mean_born_charges_e": {"Al": 3.0, "Hf": 4.77, "O": -2.22}}, "run_times": ["r²SCAN+rVV10 relaxation, perturbation theory with a field and Allen–Feldman sums in our DFT code (102 atoms): 610 s on 16 vCPUs (AMD EPYC)."]}